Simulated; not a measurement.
{"formula": "BeGeN2", "space_group": "Pna2_1", "property": "phonon spectrum", "method": {"name": "harmonic phonons by finite displacements in r²SCAN", "program": "The DFT code for the forces and phonopy 4.13 for the interpolation, with our own scripts for the force constants and sums", "known_error": "In our tests of r²SCAN on insulators without moments, the highest optical frequency at Γ, without any longitudinal shift, was typically 1.3% from the measured one (91 crystals) and the entropy at 298 K 1.2% (62), with nine in ten within about 6 and 4%, but one soft polar mode was 30% too low."}, "notes": ["The force constants are from frozen waves at 10 distinct wavevectors, on a superlattice that is at least 11 Å across.", "The LO–TO splitting is from Born charges and ε∞ found by perturbation theory with r²SCAN.", "The optical frequencies at Γ are without the shift of the longitudinal modes.", "The sums over the modes are given whether or not the crystal survives to each temperature, and leave out anharmonicity and thermal expansion.", "An instability between the calculated wavevectors could be missed, as could a weak one to a uniform strain.", "The Debye temperature is that of a Debye spectrum with the same mean frequency, and can lie far from the usual one, which rests on the sound waves.", "The dispersion's lines are in the reciprocal axes of the conventional cell, and run from Γ up to the wave that doubles the primitive cell. A point with * is interpolated, which is least sure for the lowest branches, and can make a real mode imaginary. At ζ = 0 the longitudinal modes have their shift for that direction.", "Wavevectors q are in the reciprocal axes of the conventional cell.", "The remaining notes are on the crystal's structure and ground state.", "The gap in r²SCAN is typically 20 to 30% too narrow, by our tests."], "structure": {"cell": {"a": 5.144, "b": 5.906, "c": 4.838}, "sites": [["Be", "4a", 0.0803, 0.1251, 0], ["Ge", "4a", 0.09, 0.6246, -0.0002], ["N", "4a", 0.0739, 0.1171, 0.366], ["N", "4a", 0.0892, 0.6326, 0.3856]], "relaxed_in": "r²SCAN", "starting_structure": "a calculated one from the Materials Project"}, "values": {"has_imaginary_modes": false, "highest_frequency_cm-1": 933, "optical_frequencies_at_gamma_cm-1": [183, 202, 203, 205, 268, 275, 282, 300, 327, 413, 429, 439, 444, 484, 488, 493, 577, 602, 612, 616, 629, 632, 640, 641, 643, 645, 655, 661, 663, 666, 674, 677, 680, 703, 713, 728, 740, 744, 754, 758, 770, 788, 810, 821, 824], "highest_longitudinal_frequency_at_gamma_cm-1": 933, "frequencies_at_zone_boundary_cm-1": {"q = (0, 1/2, 0)": [139, 139, 145, 145, 208, 208, 271, 271, 282, 282, 289, 289, 429, 429, 458, 458, 471, 471, 547, 547, 596, 596, 612, 612, 631, 631, 638, 638, 653, 653, 658, 658, 669, 669, 688, 688, 718, 718, 729, 729, 765, 765, 779, 779, 800, 800, 901, 901], "q = (1/2, 0, 0)": [145, 145, 152, 152, 196, 196, 257, 257, 269, 269, 281, 281, 426, 426, 451, 451, 453, 453, 538, 538, 595, 595, 615, 615, 636, 636, 648, 648, 657, 657, 664, 664, 673, 673, 700, 700, 712, 712, 721, 721, 764, 764, 780, 780, 791, 791, 892, 892], "q = (0, 0, 1/2)": [146, 146, 147, 147, 214, 214, 222, 222, 272, 272, 296, 296, 415, 415, 426, 426, 461, 461, 555, 555, 600, 600, 613, 613, 628, 628, 642, 642, 645, 645, 675, 675, 685, 685, 704, 704, 731, 731, 732, 732, 777, 777, 779, 779, 801, 801, 880, 880], "q = (1/2, 1/2, 0)": [170, 170, 179, 179, 213, 213, 256, 256, 279, 279, 289, 289, 440, 440, 455, 455, 470, 470, 507, 507, 600, 600, 609, 609, 631, 631, 638, 638, 641, 641, 662, 662, 675, 675, 697, 697, 727, 727, 728, 728, 761, 761, 776, 776, 804, 804, 896, 896], "q = (0, 1/2, 1/2)": [173, 173, 191, 191, 207, 207, 258, 258, 275, 275, 289, 289, 408, 408, 444, 444, 490, 490, 518, 518, 596, 596, 615, 615, 630, 630, 640, 640, 649, 649, 666, 666, 675, 675, 691, 691, 719, 719, 758, 758, 770, 770, 782, 782, 811, 811, 892, 892], "q = (1/2, 0, 1/2)": [183, 183, 183, 183, 228, 228, 228, 228, 270, 270, 270, 270, 415, 415, 415, 415, 490, 490, 490, 490, 613, 613, 613, 613, 628, 628, 628, 628, 666, 666, 666, 666, 709, 709, 709, 709, 727, 727, 727, 727, 772, 772, 772, 772, 853, 853, 853, 853], "q = (1/2, 1/2, 1/2)": [188, 188, 196, 196, 230, 230, 235, 235, 286, 286, 294, 294, 415, 415, 438, 438, 494, 494, 500, 500, 587, 587, 608, 608, 624, 624, 625, 625, 650, 650, 674, 674, 689, 689, 712, 712, 712, 712, 732, 732, 783, 783, 793, 793, 845, 845, 863, 863]}, "dispersion_cm-1": {"(ζ, 0, 0)": {"ζ = 0": [0, 0, 0, 183, 202, 203, 205, 268, 275, 282, 300, 327, 413, 439, 444, 446, 484, 488, 493, 577, 602, 612, 616, 632, 633, 640, 643, 645, 655, 656, 661, 664, 666, 674, 677, 698, 703, 713, 728, 740, 754, 758, 770, 787, 802, 821, 824, 925], "ζ = 1/4*": [83, 87, 144, 175, 193, 204, 212, 265, 271, 276, 292, 307, 407, 437, 439, 446, 481, 487, 507, 554, 594, 607, 620, 621, 633, 644, 646, 650, 656, 658, 658, 664, 674, 674, 683, 693, 702, 714, 730, 731, 754, 764, 778, 785, 794, 799, 857, 918], "ζ = 1/2": [145, 145, 152, 152, 196, 196, 257, 257, 269, 269, 281, 281, 426, 426, 451, 451, 453, 453, 538, 538, 595, 595, 615, 615, 636, 636, 648, 648, 657, 657, 664, 664, 673, 673, 700, 700, 712, 712, 721, 721, 764, 764, 780, 780, 791, 791, 892, 892]}, "(0, ζ, 0)": {"ζ = 0": [0, 0, 0, 183, 202, 203, 205, 268, 275, 283, 301, 327, 413, 429, 439, 444, 484, 493, 506, 579, 602, 612, 616, 629, 632, 640, 641, 643, 645, 655, 661, 663, 666, 674, 677, 680, 703, 727, 740, 743, 744, 758, 770, 788, 810, 816, 824, 933], "ζ = 1/4*": [73, 78, 123, 180, 187, 217, 236, 274, 276, 277, 295, 314, 422, 428, 450, 451, 471, 493, 514, 572, 595, 609, 615, 623, 627, 638, 640, 642, 647, 651, 655, 657, 670, 677, 681, 697, 702, 726, 727, 737, 751, 768, 777, 785, 788, 811, 862, 925], "ζ = 1/2": [139, 139, 145, 145, 208, 208, 271, 271, 282, 282, 289, 289, 429, 429, 458, 458, 471, 471, 547, 547, 596, 596, 612, 612, 631, 631, 638, 638, 653, 653, 658, 658, 669, 669, 688, 688, 718, 718, 729, 729, 765, 765, 779, 779, 800, 800, 901, 901]}, "(0, 0, ζ)": {"ζ = 0": [0, 0, 0, 183, 202, 203, 205, 268, 275, 282, 300, 327, 414, 429, 439, 465, 484, 488, 493, 577, 602, 612, 616, 629, 632, 640, 641, 643, 646, 655, 661, 663, 666, 674, 680, 703, 713, 728, 728, 744, 746, 754, 770, 788, 810, 821, 824, 921], "ζ = 1/4*": [82, 87, 157, 176, 178, 205, 213, 261, 267, 272, 294, 310, 410, 426, 428, 454, 462, 490, 523, 568, 602, 610, 612, 614, 630, 636, 641, 642, 650, 651, 661, 669, 674, 688, 694, 711, 713, 725, 728, 739, 757, 765, 772, 793, 815, 816, 833, 912], "ζ = 1/2": [146, 146, 147, 147, 214, 214, 222, 222, 272, 272, 296, 296, 415, 415, 426, 426, 461, 461, 555, 555, 600, 600, 613, 613, 628, 628, 642, 642, 645, 645, 675, 675, 685, 685, 704, 704, 731, 731, 732, 732, 777, 777, 779, 779, 801, 801, 880, 880]}}, "density_of_states": {"bin_width_cm-1": 50, "percent_of_modes": [0, 0, 2, 7, 6, 9, 1, 0, 7, 6, 3, 3, 15, 13, 10, 9, 4, 3, 1]}, "mean_frequency_cm-1": 545, "mean_frequency_by_element_cm-1": {"Be": 617, "Ge": 293, "N": 635}, "debye_temperature_of_the_mean_frequency_K": 1045, "widest_gap_cm-1": 79, "branch_groups": [{"branches": 12, "range_cm-1": [0, 327], "kinetic_energy_percent": {"Ge": 82, "N": 14}}, {"branches": 36, "range_cm-1": [406, 933], "kinetic_energy_percent": {"N": 62, "Be": 32}}], "zero_point_energy_meV_per_atom": 101.4, "vibrational_free_energy_meV_per_atom": {"50 K": 101, "100 K": 101, "200 K": 97, "298 K": 90, "600 K": 37, "1000 K": -84}, "vibrational_entropy_J_per_K_mol_atoms": {"50 K": 0.2, "100 K": 1.4, "200 K": 5.5, "298 K": 10.2, "600 K": 23.0, "1000 K": 34.5}, "isochoric_heat_capacity_J_per_K_mol_atoms": {"50 K": 0.7, "100 K": 3.2, "200 K": 9.3, "298 K": 14.5, "600 K": 21.3, "1000 K": 23.5}, "isochoric_specific_heat_at_298_K_J_per_g_K": 0.528, "mean_on_site_force_constant_N_per_m": {"Be": 212, "Ge": 484, "N": 356}, "rms_displacement_along_one_axis_at_298_K_Å": {"Be": 0.066, "Ge": 0.049, "N": 0.057}, "rms_displacement_along_one_axis_at_0_K_Å": {"Be": 0.057, "Ge": 0.032, "N": 0.047}, "rms_displacement_by_axis_at_298_K_Å": {"Be": {"a": 0.067, "b": 0.065, "c": 0.067}, "Ge": {"a": 0.049, "b": 0.05, "c": 0.05}, "N": {"a": 0.057, "b": 0.057, "c": 0.056}}}, "ground_state": {"method": "r²SCAN", "program": "dft", "energy_above_hull_meV_per_atom": 0, "magnetic_order": "none"}, "notes_on_the_results": {"notes": ["The zone's boundary is listed only where a wave doubles the cell. The softest mode there has 76% of its kinetic energy on Ge and 18% on N, and moves the atoms mostly along c. Ge moves furthest."]}, "run_times": {"this_property": ["r²SCAN single point, 25 runs (16 atoms, 64 k-points): 12 to 29 s each on 4 vCPUs, summing to 6.6 min.", "r²SCAN single point, 134 runs: from 5 s (32 atoms, 32 k-points) to 49 s (64 atoms, 16 k-points) on 16 vCPUs, summing to 28 min.", "r²SCAN DFPT permittivity and Born charges with their ground state (16 atoms, 72 k-points, further k-points of its own for the field's response): 12 s on 16 vCPUs (AMD EPYC).", "phonopy, phonon spectrum and thermal properties from given force constants (16 atoms): 8 s on 4 vCPUs (Intel Xeon).", "phonopy, phonon density of states from given force constants (16 atoms): 3 s on 4 vCPUs (Intel Xeon).", "phonopy, phonon dispersion from given force constants (16 atoms): 2 s on 4 vCPUs (Intel Xeon).", "Together these used 7.8 vCPU-hours."]}}